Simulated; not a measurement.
{"formula": "TiOF2", "space_group": "C222_1", "property": "piezoelectric response", "method": {"name": "r²SCAN+rVV10, from the Berry phases and stresses of strained cells, the Born charges and the vibrations at Γ, at 0 K, with the response to a field in r²SCAN", "program": "dft", "known_error": "In our tests of r²SCAN on three crystals like wurtzite, d₃₃ was 2 to 20% from the measured one, and a soft crystal's coefficients, or those whose electrons' and atoms' parts largely cancel, can be much further off."}, "notes": ["The coefficients are the independent ones of one domain, in Voigt's notation, with x along a and y in the plane of a and b. e is for a held strain, and d for a free crystal. Both change sign in the inverted crystal.", "The remaining notes are on the crystal's structure and ground state.", "In a wide-gap oxide of Ti, V, Nb, Ta, Mo or W, the gap in r²SCAN+rVV10 is typically 0 to 15% below the measured edge of absorption, by our tests."], "caution": "The crystal's structure or ground state is in some doubt; see the notes after the results.", "structure": {"cell": {"a": 4.913, "b": 8.72, "c": 9.029}, "sites": [["Ti", "8c", 0.2228, 0.1548, 0.3774], ["O", "4a", 0.6933, 0, 0], ["O", "4b", 0, 0.6515, 0.25], ["F", "4b", 0, 0.0202, 0.25], ["F", "4b", 0, 0.2958, 0.25], ["F", "8c", 0.1315, 0.1848, 0.9941]], "relaxed_in": "r²SCAN+rVV10", "starting_structure": "a calculated one from the Materials Project"}, "values": {"largest_longitudinal_e_C_per_m2": 0.12, "largest_longitudinal_d_pC_per_N": 2.0, "largest_shear_d_pC_per_N": 23.8, "size_of_hydrostatic_d_pC_per_N": 0.0, "largest_longitudinal_g_mV_m_per_N": 11.6, "largest_thickness_coupling_k2_percent": 0.5, "largest_shear_thickness_coupling_k2_percent": 3.5, "largest_clamped_film_e31f_C_per_m2": 0.65, "largest_harvesting_figure_GPa": 6.0, "e_C_per_m2": {"e14": 0.2, "e25": 0.64, "e36": -0.52}, "d_pC_per_N": {"d14": 6.1, "d25": 7.4, "d36": -23.8}, "elastic_constants_GPa": {"C11": 143, "C12": 25.7, "C13": 75.2, "C22": 54.5, "C23": 37.6, "C33": 186, "C44": 32.9, "C55": 87.0, "C66": 21.9}}, "ground_state": {"method": "r²SCAN+rVV10", "program": "dft", "energy_above_hull_meV_per_atom": 16, "magnetic_order": "none"}, "notes_on_the_results": {"notes": ["The longitudinal e is largest in size along (x, y, z) = (0.58, 0.58, 0.58), at +0.12 C/m². Of that, +0.07 comes from the electrons with the atoms held, and +0.05 from the atoms' shifts, to which the vibration at 451 cm⁻¹ (86% Ti, by kinetic energy) gives +0.22.", "A plate's most nearly longitudinal thickness vibration has a coupling k² of up to 0.5%, with the plate's normal along (x, y, z) = (0.53, 0.82, 0.22). Along it, the static permittivity with the cell held is 11.3, and the stiffness against stretching is 76 GPa. A shear thickness vibration's k² is up to 3.5%, with the normal along (x, y, z) = (0.56, 0.83, 0.00). Its motion is along (x, y, z) = (0.00, 0.00, 1.00), with an e of 0.39 C/m² in size and a stiffness at zero field of 50.0 GPa. The static permittivity along that normal is 9.6.", "In a film that its substrate holds in the plane, the transverse coefficient e₃₁,f, which is the charge on its faces for a stretch in the plane, is up to 0.65 C/m² in size, with the film's normal along (x, y, z) = (0.24, 0.81, 0.53). With that normal, e₃₁,f is −0.65 C/m² for a stretch along (x, y, z) = (−0.66, −0.26, 0.70), against +0.42 for one across that. Of the −0.65, −0.04 comes from the electrons with the atoms held, and −0.61 from the atoms' shifts, to which the vibration at 451 cm⁻¹ (86% Ti, by kinetic energy) gives −0.36. The harvesting figure e₃₁,f²/ε is up to 6.0 GPa, with the normal along b, where e₃₁,f is 0.64 C/m² in size and the film's relative permittivity is 7.8.", "In size, the largest longitudinal d is 2.0 pC/N, along (x, y, z) = (0.58, 0.58, 0.58). The largest voltage coefficient g of a plate with electrodes on its faces, which is d over the free crystal's permittivity, both along its normal, is 11.6 mV m/N, along (x, y, z) = (0.61, 0.70, 0.38). The largest shear coefficient of any cut is 23.8 pC/N in size, with the field along c, and the shear in the plane normal to the field. The crystal isn't polar, so an equal pressure on all sides gives no polarisation.", "The remaining notes are on the crystal's structure and ground state.", "The crystal's relaxation began in space group P2_1 with 16 atoms in the primitive cell, and ended within 0.03 Å of the higher symmetry of space group C222_1.", "The crystal's strongest bonds, judged by their lengths, formed layers before its relaxation, and now form a three-dimensional network.", "The crystal lies 16 meV per atom above another structure of this formula, one from our own calculations in space group P3_121."]}, "run_times": {"this_property": ["r²SCAN+rVV10 finite-difference Γ-point phonons with their ground state (16 atoms, 48 k-points): 1.9 min on 16 vCPUs (Intel Xeon).", "r²SCAN DFPT permittivity and Born charges with their ground state (16 atoms, 48 k-points, further k-points of its own for the field's response): 13 s on 16 vCPUs (Intel Xeon).", "r²SCAN+rVV10 single point with Berry-phase polarisation, 5 runs (16 atoms, 75 k-points): 24 to 27 s each on 4 vCPUs (Intel Xeon), summing to 2.1 min.", "r²SCAN+rVV10 single point with Berry-phase polarisation, 4 runs (16 atoms, 75 k-points): 7 to 12 s each on 16 vCPUs (Intel Xeon), summing to 37 s.", "Together these used 52 vCPU-minutes."]}}